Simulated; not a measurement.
{"formula": "NaLa(SO4)2", "space_group": "P-1", "property": "elastic stiffness", "method": {"name": "r²SCAN, from the stresses under strains of about 1% with the atoms relaxed, at 0 K", "program": "dft", "known_error": "In our tests of r²SCAN on semiconductors and insulators without moments, the bulk modulus was typically 6% from the measured one (167 crystals), and the shear modulus 4%, mostly too high (57)."}, "notes": ["The constants are the independent ones, in Voigt's notation, with x along a and y in the plane of a and b.", "The first three moduli are a polycrystal's, as Hill's means of Reuss's and Voigt's bounds, and they give the sound speeds and the Debye temperature. The hydrostatic bulk modulus is a single crystal's, in the limit of zero pressure. The minimum conductivity is Cahill's estimate of what vibrations alone would carry in the same solid fully disordered, at high temperature, and isn't the crystal's.", "An elastically stable crystal can still have unstable vibrations.", "The remaining notes are on the crystal's structure and ground state.", "The gap in r²SCAN is typically 20 to 30% too narrow, by our tests."], "caution": "The crystal's structure or ground state is in some doubt; see the notes after the results.", "structure": {"cell": {"a": 6.449, "b": 6.757, "c": 7.083, "alpha": 87.47, "beta": 88.37, "gamma": 77.68}, "sites": [["Na", "2i", 0.0812, 0.211, 0.1514], ["La", "2i", 0.3787, 0.2719, 0.6769], ["S", "2i", 0.1219, 0.7018, 0.3382], ["S", "2i", 0.3953, 0.8003, 0.8241], ["O", "2i", 0.013, 0.6224, 0.186], ["O", "2i", 0.0389, 0.2374, 0.5106], ["O", "2i", 0.2208, 0.8699, 0.2703], ["O", "2i", 0.2291, 0.9786, 0.8718], ["O", "2i", 0.3037, 0.542, 0.4087], ["O", "2i", 0.2965, 0.6273, 0.7967], ["O", "2i", 0.4398, 0.2515, 0.0313], ["O", "2i", 0.5019, 0.1365, 0.3548]], "relaxed_in": "r²SCAN", "starting_structure": "a calculated one from the Materials Project"}, "values": {"bulk_modulus_GPa": 67.6, "shear_modulus_GPa": 31.3, "young_modulus_GPa": 81.4, "poisson_ratio": 0.3, "elastically_stable": true, "elastic_constants_GPa": {"C11": 163, "C12": 41.8, "C13": 39.8, "C22": 104, "C23": 42.2, "C33": 114, "C44": 26.9, "C55": 27.3, "C66": 27.5, "C14": -2.3, "C15": 5.3, "C16": -0.8, "C24": -7.6, "C25": 5.6, "C26": 4.4, "C34": -8.1, "C35": 0.0, "C36": -4.6, "C45": 3.2, "C46": 5.6, "C56": -3.3}, "density_g_per_cm3": 3.9, "hydrostatic_bulk_modulus_GPa": 65.4, "bulk_modulus_bounds_GPa": [65.4, 69.9], "shear_modulus_bounds_GPa": [29.2, 33.5], "universal_anisotropy_index": 0.81, "bulk_over_shear_modulus": 2.16, "young_moduli_along_x_y_z_GPa": [140, 79.4, 91.5], "linear_compressibilities_along_x_y_z_per_TPa": [3.26, 6.61, 5.42], "longitudinal_sound_speed_km_per_s": 5.29, "transverse_sound_speed_km_per_s": 2.83, "mean_sound_speed_km_per_s": 3.16, "debye_temperature_K": 405, "minimum_lattice_thermal_conductivity_W_per_m_K": 1.1}, "ground_state": {"method": "r²SCAN", "program": "dft", "energy_above_hull_meV_per_atom": 0, "magnetic_order": "none"}, "notes_on_the_results": {"notes": ["The remaining notes are on the crystal's structure and ground state.", "Learned potentials relaxed some other structures of this formula and put them higher, and DFT didn't calculate them, so one may still be lower."]}, "run_times": {"this_property": ["r²SCAN relaxation in a fixed cell for the elastic constants, 13 runs (24 atoms, 60 k-points): from 12 s (1 step) to 36 s (7 steps) on 16 vCPUs (AMD EPYC), summing to 5.6 min."]}}